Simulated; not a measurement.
{"formula": "Mg2PtSi", "space_group": "P6_3/mmc", "property": "electron–phonon coupling and superconductivity", "method": {"name": "Harmonic phonons and their coupling to the electrons by linear response in r²SCAN, without spin–orbit coupling, and then the isotropic Eliashberg equations, with an assumed μ* of 0.13, the conventional value (arXiv:cond-mat/9604124), which we take at the phonons' root mean square energy", "program": "dft", "known_error": "In our tests on 39 superconductors it gave 0.3 to 5.5 times the measured transition temperature, and typically 1.3 times, on 20 its λ was typically 1.5 times the value inferred from experiment, and a few metals that hardly superconduct, or don't, got transitions of up to 12 K."}, "notes": ["The mesh of phonons stands for a supercell 13 Å wide. The electrons' smearing of 0.4 eV, with which the phonons were calculated, can hide a weak charge-density wave. For the sums over the Fermi surface, the phonons and their coupling were interpolated onto a much denser mesh.", "Spin–orbit coupling is left out, which may matter with Pt.", "A transition temperature of zero means that none was found down to 0.1 K."], "structure": {"cell": {"a": 4.274, "c": 8.521}, "sites": [["Mg", "4f", "1/3", "2/3", 0.5848], ["Pt", "2c", "1/3", "2/3", 0.25], ["Si", "2b", 0, 0, 0.25]], "relaxed_in": "r²SCAN", "starting_structure": "a measured one from the Crystallography Open Database"}, "values": {"electron_phonon_coupling_lambda": 0.29, "lambda_by_the_element_that_moves": {"Mg": 0.1, "Pt": 0.12, "Si": 0.06}, "three_lowest_branches_share_of_lambda_percent": 25, "most_strongly_coupled_share_of_the_zone_that_gives_half_of_lambda_percent": 41, "superconducting_temperature_K": 0.0, "superconducting_temperature_at_other_mu_star_K": {"0.10": 0, "0.16": 0}, "superconducting_temperature_anisotropic_K": 0.0, "sommerfeld_coefficient_with_phonon_enhancement_mJ_per_K2_per_mol_of_formula_units": 2.4, "states_of_both_spins_at_fermi_level_per_eV_per_atom": 0.2, "plasma_energy_eV": 4.6, "root_mean_square_fermi_speed_1e6_m_per_s": 0.83, "coupling_weighted_logarithmic_mean_phonon_energy_meV": 18, "coupling_weighted_root_mean_square_phonon_energy_meV": 24, "lambda_times_mean_square_phonon_energy_meV2": 160, "phonon_energy_below_which_half_of_lambda_lies_meV": 16, "highest_phonon_energy_meV": 51}, "ground_state": {"method": "r²SCAN", "program": "dft", "energy_above_hull_meV_per_atom": 0, "magnetic_order": "none"}, "notes_on_the_results": {"notes": ["With an eighth of the points on the mesh for the Fermi surface, λ comes out 5% higher. The full mesh's density of states is within 3% of the converged one. The phonons' own mesh wasn't refined. At q = (0.5, 0, 0) and q = (0.5, 0, 0.5) in the reciprocal axes of the cell that is given, where a distortion would double the primitive cell, the phonons are merely interpolated, so an instability there could be missed."]}, "run_times": {"this_property": ["r²SCAN single point, 2 runs (8 atoms): 3 s (81 k-points) and 10 s (864 k-points) on 4 vCPUs (Intel Xeon 6975P-C).", "r²SCAN relaxation (8 atoms, 405 k-points, 3 steps): 5 s on 4 vCPUs (Intel Xeon 6975P-C).", "r²SCAN DFPT electron–phonon coupling with its ground state, Boltzmann resistivity and Eliashberg equations (8 atoms, 486 k-points, 18-point q-mesh, 9,216-point fine k- and q-mesh): 34 min on 60 vCPUs (Intel Xeon).", "Together these used 34 vCPU-hours."]}}